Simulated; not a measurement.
{"formula": "SrAuGa2Ge", "space_group": "Imm2", "property": "plasma frequency and Fermi velocity", "method": {"name": "r²SCAN", "program": "The DFT code and BoltzTraP2 26.3.1", "known_error": "In our tests on 28 metals, its plasma frequencies missed the measured ones by 13% in the median and were mostly too high, most of all in the magnets Fe and FeSn, at 1.7 and 2.6 times the measured."}, "notes": ["BoltzTraP2 interpolated the bands from 2236 irreducible k-points. The sums over the Fermi surface are at 300 K, without spin–orbit coupling. The plasma frequency is Drude's, unscreened. All electrons are taken to have one mean free path λ, which isn't calculated. Correlations that make electrons heavier are left out."], "values": {"plasma_frequency_eV": 4.89, "rms_fermi_velocity_1e5_m_per_s": 7.89, "resistivity_times_mean_free_path_1e-16_ohm_m2": 17.0, "lowest_plasma_frequency_eV": 4.18, "highest_plasma_frequency_eV": 5.92, "resistivity_times_mean_free_path_along_best_axis_1e-16_ohm_m2": 11.6, "resistivity_times_mean_free_path_along_worst_axis_1e-16_ohm_m2": 23.4}, "structure": {"cell": {"a": 4.42, "b": 4.508, "c": 10.748}, "sites": [["Sr", "2a", 0, 0, 0], ["Au", "2a", 0, 0, 0.3772], ["Ga", "2a", 0, 0, 0.6136], ["Ga", "2b", 0, 0.5, 0.7475], ["Ge", "2b", 0, 0.5, 0.249]], "relaxed_in": "r²SCAN", "starting_structure": "a calculated one from the Alexandria database"}, "ground_state": {"method": "r²SCAN", "program": "dft", "energy_above_hull_meV_per_atom": 25, "magnetic_order": "none"}, "notes_on_the_results": {"notes": ["The plasma frequency is 5.92 eV along a, 4.38 along b and 4.18 along c, with a root mean square of 4.89. On their own k-mesh, these sums have 0.31 states per eV and atom at the Fermi level.", "The resistivity times λ is 11.6 × 10⁻¹⁶ Ω m² along a, 21.0 along b and 23.4 along c, with a harmonic mean of 17.0."]}, "run_times": {"this_property": ["r²SCAN single point with band energies, 5 runs (5 atoms, 400 k-points): from 17 s (bands at 152 k-points) to 45 s (bands at 320 k-points) on 4 vCPUs (AMD EPYC), summing to 2.9 min.", "r²SCAN single point with band energies, 2 runs (5 atoms, 400 k-points): 15 s (bands at 787 k-points) and 30 s (bands at 2,236 k-points) on 16 vCPUs (AMD EPYC).", "BoltzTraP2, band interpolation and Boltzmann transport, 4 runs (5 atoms, 4 bands): from 8 s (322 irreducible k-points) to 30 s (2,236 irreducible k-points) on 4 vCPUs (AMD EPYC), summing to 57 s.", "Together these used 28 vCPU-minutes."]}}